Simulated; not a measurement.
{"material": "amorphous As₂₂Ge₂₁Se₅₁S₆", "nominal_atomic_percent": {"As": 22.0, "Ge": 21.0, "S": 6.0, "Se": 51.0}, "how_its_cells_were_made": "A learned potential (a NEP) cooled 6 melts of about 100 atoms (starting temperature 1200 K) at 0.7 K/ps, under 0.3 GPa, and another, PET-MAD, annealed them. VASP, in r²SCAN+rVV10 without spin, then relaxed each glass's atoms and volume at 0 K. The melts were cooled under a load, which was chosen to bring six trial glasses near their measured densities. So fast a quench leaves more disorder than a real glass has, and the composition may really crystallise or unmix.", "cell": "Number 5 of 6. One cell's values scatter about the glass's.", "atoms_in_the_cell": {"As": 22, "Ge": 21, "S": 6, "Se": 51}, "structure": {"method": "A learned potential's quench, last relaxed in r²SCAN+rVV10 by our DFT code.", "cubic_cell_side_angstrom": 14.24, "positions_angstrom": {"As": [[6.83, 4.84, 2.73], [6.39, 7.52, 12.76], [12.2, 12.72, 3.43], [8.52, 4.63, 0.96], [7.95, 1.42, 2.67], [9.91, 10.06, 0.8], [9.03, 0.64, 7.64], [1.44, 10.9, 10.23], [1.99, 11.45, 3.59], [13.07, 13.01, 12.13], [8.2, 3.36, 4.22], [10.32, 0.78, 5.5], [6.82, 0.6, 6.48], [12.59, 0.74, 6.6], [13.46, 9.32, 1.95], [10.14, 3.9, 2.74], [6.15, 5.08, 12.42], [12.39, 6.69, 10.0], [1.02, 2.4, 5.01], [2.11, 13.81, 0.8], [13.71, 6.92, 2.88], [3.59, 12.0, 1.78]], "Ge": [[13.77, 10.06, 13.3], [10.24, 3.18, 9.85], [8.04, 12.15, 12.73], [7.48, 8.24, 1.87], [1.8, 5.0, 13.79], [3.63, 4.73, 4.97], [13.51, 1.32, 11.19], [8.39, 6.49, 9.47], [13.4, 6.69, 13.47], [3.99, 13.91, 8.32], [2.93, 2.81, 2.04], [10.27, 0.67, 12.48], [5.69, 7.07, 5.36], [12.94, 7.25, 6.43], [3.62, 5.54, 12.07], [0.4, 9.27, 7.77], [4.46, 6.78, 9.21], [5.62, 12.93, 11.15], [8.25, 8.57, 7.25], [2.57, 0.55, 11.55], [4.89, 12.4, 5.09]], "S": [[5.79, 1.01, 8.49], [12.32, 2.65, 9.56], [7.79, 12.92, 10.64], [1.51, 4.56, 5.59], [3.34, 4.84, 1.28], [8.65, 6.3, 7.29]], "Se": [[1.32, 2.35, 12.36], [13.73, 13.42, 5.23], [1.33, 7.47, 13.95], [9.55, 9.67, 5.84], [11.91, 8.41, 12.9], [3.85, 1.22, 0.56], [4.52, 11.82, 9.37], [8.8, 2.23, 11.46], [12.95, 2.85, 5.43], [2.23, 12.77, 12.83], [13.48, 5.21, 11.59], [10.98, 13.32, 10.9], [7.09, 2.68, 0.79], [0.98, 7.88, 5.96], [5.53, 7.4, 0.8], [9.29, 10.17, 12.7], [11.82, 6.71, 4.4], [3.34, 13.93, 6.07], [3.0, 4.94, 9.87], [5.88, 8.92, 6.76], [13.29, 10.93, 10.82], [12.24, 1.65, 13.32], [8.94, 13.82, 14.16], [9.52, 7.63, 0.88], [7.77, 10.56, 2.0], [10.16, 12.75, 4.72], [5.39, 5.04, 6.59], [4.91, 0.94, 11.55], [9.15, 3.08, 7.72], [8.24, 8.81, 9.67], [12.67, 5.5, 1.18], [1.17, 11.49, 7.9], [4.26, 7.96, 11.67], [1.36, 8.5, 9.84], [5.22, 13.35, 2.94], [3.74, 10.35, 4.9], [1.63, 9.59, 2.13], [4.3, 2.68, 3.99], [6.92, 12.41, 6.32], [1.91, 0.32, 9.27], [12.47, 10.32, 3.89], [6.46, 5.15, 10.01], [3.87, 6.86, 3.89], [10.28, 1.61, 2.07], [12.52, 11.98, 0.0], [12.84, 5.42, 7.99], [10.2, 5.57, 10.76], [5.73, 11.71, 13.17], [7.74, 6.93, 3.98], [0.66, 2.45, 2.62], [12.26, 9.22, 7.57]]}}, "density": {"method": "The volume that VASP's r²SCAN+rVV10 gave after the learned potential's quench.", "known_error": "It was about 4% under the measured density in 32 chalcogenide glasses and films.", "g_per_cm3": 4.25}, "thermal_conductivity": {"method": "Calculated by the harmonic theory of Allen and Feldman, in r²SCAN+rVV10 without spin, by our plane-wave PAW DFT code. That relaxed the cell's atoms again at its volume, to 0.003 eV/Å, and found its force constants by perturbation theory, at 300 eV and Γ. They were interpolated to 4×4×4 wavevectors, with the long-ranged forces of the Born charges. A mode's diffusivity sums its couplings to the others by the heat flux, and we gave that sum's delta function a Gaussian's standard deviation of 0.43 meV, which is four spacings of the lower half of the modes. The modes have Bose–Einstein statistics, and the structure is frozen at every temperature. Anharmonicity, the long free paths of sound waves, any electrons' heat and a film's interfaces are left out.", "known_error": "It usually reads low, and it failed its check on changes. For about 35 chalcogenide glasses and films at room temperature, it gave a median of about 0.75 of the measured value, and 0.6 to 1.15 for eight in ten. Most bulk selenides read about 0.7, as did Ge₂Sb₂Te₅, the best-measured film, while one laboratory's films and two Te-rich glasses mostly read high. It followed the changes among bulk Ge–Ga–Se glasses, but among like tellurides it did worse than assuming none. Other temperatures are unchecked, and many such glasses soften or crystallise below 600 K.", "at_300_k_w_per_m_k": 0.158, "along_x_y_and_z_at_300_k_w_per_m_k": [0.154, 0.139, 0.182], "by_temperature_w_per_m_k": {"100 K": 0.141, "150 K": 0.151, "200 K": 0.155, "250 K": 0.157, "300 K": 0.158, "400 K": 0.16, "500 K": 0.16, "600 K": 0.161}}, "dielectric_response": {"method": "Perturbation theory in r²SCAN+rVV10 by our DFT code, on one shifted k-point, with the ions' part from the harmonic modes at Γ. One soft mode can dominate that part in a cell.", "known_error": "These weren't checked against measurements, and defect levels in a quenched cell's gap can inflate them. In 99 chalcogenide cells the electronic constant was a median 6% above that of a method in VASP, and the static one 9%.", "electronic_dielectric_constant": 7.62, "static_dielectric_constant": 11.7, "mean_born_charges_e": {"As": 1.05, "Ge": 2.42, "S": -1.7, "Se": -1.25}}, "run_times": ["r²SCAN+rVV10 relaxation, perturbation theory with a field and Allen–Feldman sums in our DFT code (100 atoms): 1,032 s on 16 vCPUs (AMD EPYC)."]}